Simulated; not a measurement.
{"formula": "Y4PdPt5", "space_group": "C2/m", "property": "orbital make-up of the electronic states", "method": {"name": "r²SCAN, with Löwdin's projections of the states", "program": "our DFT code", "known_error": "In our tests on 61 crystals, our DFT code and VASP agreed within 0.05 eV on a centre and 1 point on a share nine times in ten, but another choice of orbitals often changes a share by 10 to 60% of itself, and typically moves a centre by 0.1 eV, or by 0.3 for an early metal's d and 0.7 for a metal's p."}, "notes": ["Our DFT code projects the states on free atoms' orbitals, made orthogonal by Löwdin's method, and our own script averages over energy, so counts and shares are approximate.", "A shell's centre is the mean energy of the middle 80% of its filled states, over all its element's atoms, and its marks are the means around their 10% and 90% points. Its count includes its share of the bonds, so a formally empty shell has one too.", "Energies are from the Fermi level, and states are counted down to −12 eV, or −17 for Y 4d. A shell may have gaps between its marks, so its centre is a mean and needn't be a level. Weight in a distant band can pull a mark far out, and the centre too.", "Densities of states are of both spins, and are converged to about 5%, except beside narrow peaks and in dips. Those at the Fermi level are averaged over about 0.1 eV, so beside a steep edge they take in its tail.", "The rest of the states lies in shells that aren't named, such as most elements' outer s, or in no orbital, as between the atoms. Most metals' empty p shells aren't projected on, so their neighbours' counts and shares take in part of that weight.", "The d shell of Y is wide enough to take in part of the neighbours' states, so its weight in the filled states and at the Fermi level can be too high.", "These states are calculated without spin–orbit coupling, which would split Pt 5d."], "values": {"filled_shells": {"Y 4d": {"electrons_per_atom": 1.9, "centre_eV": -2.91, "lower_mark_eV": -5.1, "upper_mark_eV": -0.4}, "Pd 4d": {"electrons_per_atom": 9.3, "centre_eV": -2.9, "lower_mark_eV": -4.8, "upper_mark_eV": -1.4}, "Pt 5d": {"electrons_per_atom": 9.0, "centre_eV": -3.31, "lower_mark_eV": -4.8, "upper_mark_eV": -1.7}}, "states_at_the_fermi_level_per_eV_per_atom": 0.5, "mean_states_per_eV_per_atom_in_ranges_from_the_fermi_level": {"−1.5 to 0 eV": 0.46, "−0.3 to 0 eV": 0.51, "0 to 0.3 eV": 0.46, "0 to 1.5 eV": 0.57}, "shares_at_the_fermi_level_percent": {"Y 4d": 46, "Pt 5d": 17, "Pd 4d": 6, "the rest": 31}, "states_at_the_fermi_level_per_eV_per_atom_of_its_element": {"Y 4d": 0.58, "Pd 4d": 0.28, "Pt 5d": 0.17}}, "structure": {"cell": {"a": 16.773, "b": 4.389, "c": 5.607, "beta": 98.52}, "sites": [["Y", "4i", 0.1708, 0, 0.3274], ["Y", "4i", 0.3901, 0, 0.2045], ["Pd", "2a", 0, 0, 0], ["Pt", "2c", 0, 0, 0.5], ["Pt", "4i", 0.2317, 0, 0.8408], ["Pt", "4i", 0.4397, 0, 0.7266]], "relaxed_in": "r²SCAN", "starting_structure": "a calculated one from the Alexandria database"}, "ground_state": {"method": "r²SCAN", "program": "our DFT code", "energy_above_hull_meV_per_atom": 6, "magnetic_order": "none"}, "notes_on_the_results": {"notes": ["Within 1.5 eV of the Fermi level the density of states, per eV and atom and averaged over about 0.1 eV, is highest (1.16) at the lower end of that range. Within 1.5 eV of the Fermi level it is lowest (0.31) at −1.15 eV."]}, "run_times": {"this_property": ["Our DFT code, r²SCAN single point with density of states (10 atoms, 567 k-points, 3,072-point k-mesh for the density of states): 66 s on 16 vCPUs (AMD EPYC)."]}}